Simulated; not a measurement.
{"formula": "CdBeSe2", "space_group": "Pna2_1", "property": "point defect", "of": {"defect": "interstitial H"}, "method": {"name": "r²SCAN supercell at one k-point, searched from several starting structures in PBEsol, corrected for its size, and set against HSE06's band edges", "program": "VASP 6.6.1, with our DFT code for the band edges and the permittivity, and pydefect 0.10.1 for the correction", "known_error": "Hydrogen's levels were 0.07 eV from measured ones on average in eight semiconductors; formation energies were 0.5 eV off for Schottky and Frenkel pairs, nearly all in halides, and a like calculation of neutral oxygen vacancies was 0.8 eV off."}, "notes": ["Charges from +1 to −1 were calculated, in a supercell of 64 atoms whose images lie 12.4 Å apart. There, at one mean-value k-point, away from Γ, VASP relaxed twelve defect structures with PBEsol, and then, with r²SCAN, the best at each charge that the defect held. A relaxation stops, often at its first step in the second functional, once it is predicted to gain under 4 meV more in the first or 8 meV in the second, and that gain is counted. One that runs out of steps may have up to 50 meV left. The size correction (after Kumagai and Oba) uses a static permittivity of 9.0 to 9.7 by axis.", "H₂ is taken as no richer than at 1000 K and 1 bar, and all else is at 0 K.", "Only its likeliest places were calculated, so a lower one may have been missed. Only the nearest neighbours are listed, so longer bonds may be left out. HSE06 often makes so wide a gap too narrow, by a few tenths of an eV or, in the widest, by over 2 eV, so levels may lie further from one edge or both than is given, and one just inside the true gap may be missed. The edges' error also passes into the formation energies of charged states, and of those with a shallow or localised carrier.", "The remaining notes are on the crystal's structure and ground state.", "The gap in r²SCAN is typically 20 to 30% too narrow, by our tests."], "structure": {"cell": {"a": 6.785, "b": 8.032, "c": 6.525}, "sites": [["Cd", "4a", 0.0887, 0.1227, 0], ["Be", "4a", 0.0719, 0.6258, 0.0014], ["Se", "4a", 0.0534, 0.5982, 0.6575], ["Se", "4a", 0.109, 0.1518, 0.5961]], "relaxed_in": "r²SCAN", "starting_structure": "a calculated one from the Alexandria database"}, "values": {"host_band_gap_eV": 2.81, "stable_charges": [1, -1], "transition_levels": [{"charges": "+1/-1", "above_valence_band_eV": 1.64, "below_conduction_band_eV": 1.18}], "formation_energy_with_fermi_level_at_valence_band_top_eV": {"+1": 0.68, "-1": 3.96}, "formation_energy_with_fermi_level_in_mid_gap_eV": 2.09, "growth_for_these_energies": {"favours_the_defect": "most", "chemical_potentials_from_elements_at_0_K_eV": {"H": -0.71}, "in_equilibrium_with": ["H₂ gas at 1000 K and 1 bar"]}}, "ground_state": {"method": "r²SCAN", "program": "our DFT code", "energy_above_hull_meV_per_atom": 26, "magnetic_order": "none"}, "notes_on_the_results": {"notes": ["Aligned by the mean electrostatic potential, HSE06's valence-band top lies 0.30 eV below r²SCAN's, and its conduction-band bottom 0.13 eV above r²SCAN's, whose gap is 2.38 eV with the supercell's settings. Unless it is said below, a deep level stays put while those edges move, so its depth changes by that edge's shift.", "The level (+1/−1) takes more than one electron at once (negative U), and there the charge 0 lies 0.36 eV higher with its electron self-trapped (and its self-interaction taken out).", "At a charge of +1, it has 1 Se at 1.50 Å, and one Cd atom has moved 0.8 Å away from it. At a charge of −1, it has 1 Be at 1.39 Å and 1 Cd at 2.09 Å, and one Be atom has moved 1.0 Å towards it.", "The following capture's numbers are only for information, and aren't settled, since one of its two states is never stable. At a charge of 0 the defect can capture a hole from the valence-band top, which frees 2.00 eV. The atoms then move, by 5.2 amu^½ Å in mass-weighted distance, and give 0.83 eV to phonons, so the emission peaks at 1.17 eV. Of that relaxation, 0.10 eV is the correction for the cell's size, mostly for the ions' polarisation beyond it. The motion and its forces are only those within the cell. By the forces that set off that motion, the phonons' mean energy is 134 meV, and so the Huang–Rhys factor is 6.2. That makes the band 0.79 eV wide at half its height in the cold, and 0.79 eV at 300 K. The two states' parabolas cross 0.41 eV up, which is the classical barrier to capture without light. Any error in HSE06's gap passes into these energies. This capture is at the level (+1/0), 2.00 eV above the valence-band top and 0.82 eV below the conduction-band bottom. That isn't among the levels above, since the state at a charge of 0 misses being stable by 0.36 eV where it comes nearest. In that state the electron traps itself. 34% of its orbital is on one Se, with 19% on one Cd, 11% on one H and 6% on another Se, up to 4.9 Å away. The first Se's bond to H, of 1.50 Å, lengthens by 0.26 Å, its 2 bonds to Be, of 2.31 Å, shorten by 0.06 Å, and its bond to Cd, of 2.77 Å, shortens by 0.11 Å. The Se moves 0.23 Å relative to those neighbours.", "With the Fermi level at the valence-band top, the formation energy is 2.68 eV at a charge of 0. By these runs that charge is never stable."]}, "run_times": {"this_property": ["Our DFT code, r²SCAN single point (16 atoms, 36 k-points): 16 s on 4 vCPUs (AMD EPYC).", "Our DFT code, HSE06 single point (16 atoms, 36 k-points): 1.8 min on 16 vCPUs (AMD EPYC).", "Our DFT code, r²SCAN single point with band energies (16 atoms, 54 k-points, bands at 4 k-points): 22 s on 4 vCPUs (AMD EPYC).", "Our DFT code, r²SCAN DFPT Γ-point phonons, permittivity and Born charges with their ground state (16 atoms, 48 k-points, further k-points of its own for the field's response): 2.9 min on 16 vCPUs (AMD EPYC).", "pydefect, finite-size charge corrections, 16 runs: 2 to 3 s each on 4 vCPUs (AMD EPYC), summing to 35 s.", "Its runs, timed or not, include those on the perfect crystal, and any on an element, but not those behind its hull of competing phases."]}}